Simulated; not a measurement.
{"material": "amorphous SiO₂/largely crystalline HfO₂ with an oxide layer of 75% Ca and 25% Nb", "family": "dipole layers between amorphous silica and largely crystalline hafnia", "design": {"dopant": "Nb", "codopant": "Ca", "share": 75}, "added_cations_1e14_per_cm2": {"Ca": 5.44, "Nb": 1.81}, "method": "Learned potentials made this structure. NEP89 quenched the two films, and PET-MAD relaxed them, and then, with every mass set to 25 u, melted the middle of the stack at 5000 K, held it at 3200 K for 4.5 ps, cooled it to 1400 K in 9 ps and then to 100 K, and relaxed it. r²SCAN at 500 eV (PAW, Γ point, dipole correction) then relaxed it for up to 12 steps, towards 0.12 eV/Å. Atoms tagged 0 stayed where the potentials put them, and those tagged 2 moved as one body. The undoped stacks' and crystalline oxides' values were calculated beforehand in the DFT code, with the same PAW files. A threshold shift is the vacuum step of a blank, which is the same stack with a layer of HfO₂, less this stack's.", "check_against_measurements": "This method missed its check: for six elements, differences between mean shifts were 0.32 V off, where 0.25 was allowed and predicting no change gives 0.44. That supports a large change's direction, and not its size. The other quantities are unchecked. No measured shift was compared for Ca. No measured shift was compared for Nb.", "limits": "There is no silicon channel, gate metal or fixed charge, and the layer was put at the interface by hand. The potentials have no explicit long-range electrostatics. PET-MAD's energies favour large dipoles more than r²SCAN's do, so it probably exaggerates differences between layers. The slab's free faces can set its gap. The melt's height is fixed by an assumed volume for each oxide, which the added thickness mostly repeats.", "note": "This is one small glass. Its step scatters from glass to glass by 0.6 to 1.2 V, depending on the layer, so only the mean of many is a prediction. A state's shares are as the DFT code divides it among the atoms, and another division would give other shares.", "zero_of_the_shifts": "The blank only adds HfO₂ to HfO₂, which should shift nothing, yet its vacuum step lies 0.26 ± 0.05 V from that of the stack with no layer, for an unknown cause. So the zero of these shifts is unsure by about that much, and those from the blank were mostly more negative than the measured ones.", "threshold_shift_of_all_cells_V": {"mean": -0.777, "standard_error": 0.077, "cells": 128, "mean_from_the_stack_with_no_layer": -0.513}, "r2SCAN": {"vacuum_step_hafnia_less_silica_eV": 0.293, "slab_gap_eV": 3.683, "highest_filled_state_shares": {"O": 0.95, "Si": 0.02, "Hf": 0.01, "Ca": 0.02, "Nb": 0.0}, "lowest_empty_state_shares": {"O": 0.32, "Si": 0.01, "Hf": 0.03, "Ca": 0.02, "Nb": 0.63}, "threshold_shift_V": -1.787, "largest_force_left_eV_per_angstrom": 0.056, "dopants": {"Ca": {"effective_coordination_number": 4.71, "oxygen_bond_angstrom": 2.355, "share_of_its_oxygens_on_Si": 0.26, "share_of_its_oxygens_on_Hf": 0.61}, "Nb": {"effective_coordination_number": 4.41, "oxygen_bond_angstrom": 1.906, "share_of_its_oxygens_on_Si": 0.1, "share_of_its_oxygens_on_Hf": 0.6}}, "Si_O_Si_bridges": 45, "oxygens_on_one_Si": 5, "O_O_bonds": 0}, "HSE06_on_that_structure": {"vacuum_step_hafnia_less_silica_eV": 0.244, "slab_gap_eV": 4.781}, "structure_from_the_learned_potentials": {"cell_angstrom": [10.5, 10.5, 29.0], "elements": "O Si Si O O Si Si O O Si O O Si O O O O O Si O O O O O O O O O Si O O Si O O O Si Si O O O Si O O O Si O O Si O O Si Si Si O Si O O O O Si O O Si Si Si O Si Si O O O O Hf Hf O Hf Hf O O O Hf Hf O O O O O O O O O O Hf O O O Hf Hf Hf O O O O O O Hf O Hf O O O O O O O O O Hf Hf Hf O O O Hf O O O Hf O O Hf Hf Hf O O Hf O O Hf O O Hf O Hf O Ca Ca Ca Ca O O Ca O O Nb O Nb O O O O Ca O", "tags": "1000101111101001001100001010101011101111000010000101110001101010001001101211121122121222121222211212211122211212112222212111111212112122221111221111111111111111111", "positions_angstrom": [[10.163, 0.083, 10.017], [2.773, 7.508, 6.141], [5.548, 6.995, 6.945], [3.584, 1.217, 7.886], [0.446, 0.985, 12.436], [3.217, 6.475, 8.651], [10.483, 5.051, 10.652], [2.186, 2.181, 14.09], [4.515, 9.91, 9.665], [4.446, 10.064, 12.787], [8.299, 2.523, 9.224], [2.497, 7.604, 7.74], [1.809, 0.78, 13.44], [8.548, 8.969, 5.983], [0.393, 4.509, 6.72], [10.231, 8.955, 12.17], [6.854, 7.806, 7.457], [10.115, 5.268, 9.083], [4.549, 0.809, 9.088], [4.396, 8.448, 12.553], [9.142, 8.653, 8.553], [6.147, 5.694, 6.184], [2.276, 0.732, 5.754], [8.913, 0.657, 7.52], [1.518, 4.577, 11.032], [10.33, 0.14, 5.376], [5.458, 2.924, 15.285], [8.212, 4.478, 7.427], [10.007, 10.466, 11.63], [4.796, 1.503, 5.604], [9.339, 4.014, 11.173], [2.027, 4.667, 6.673], [2.957, 6.608, 10.226], [8.474, 0.11, 12.219], [5.171, 2.108, 9.824], [0.05, 9.358, 8.974], [5.381, 3.724, 9.631], [1.301, 10.105, 14.443], [5.793, 0.172, 12.106], [1.874, 7.671, 12.505], [6.69, 4.342, 6.884], [7.545, 0.778, 5.26], [4.416, 7.71, 5.989], [2.776, 3.269, 6.264], [7.148, 0.677, 11.45], [5.593, 3.934, 8.026], [2.401, 5.958, 5.706], [9.656, 5.201, 7.535], [9.346, 6.672, 6.924], [7.38, 2.271, 11.674], [8.824, 0.057, 5.988], [3.009, 5.252, 11.13], [0.65, 7.83, 11.474], [0.898, 8.352, 9.944], [1.202, 10.078, 6.081], [2.55, 5.073, 8.162], [4.798, 6.534, 8.305], [10.301, 6.458, 11.416], [4.112, 4.319, 10.415], [6.364, 1.635, 6.017], [6.737, 4.314, 10.318], [6.475, 1.238, 7.599], [7.993, 3.325, 10.616], [3.366, 1.736, 6.37], [7.773, 1.135, 8.582], [0.888, 9.844, 7.672], [3.337, 7.349, 13.124], [8.456, 7.984, 7.249], [6.737, 3.186, 5.772], [3.574, 5.762, 12.595], [7.314, 0.256, 9.867], [1.851, 8.677, 5.488], [4.63, 3.138, 19.632], [4.597, 2.14, 23.314], [1.097, 6.926, 17.857], [8.055, 3.153, 19.674], [1.093, 8.374, 19.532], [2.846, 0.992, 23.738], [2.928, 1.976, 19.849], [6.366, 7.292, 19.65], [2.844, 10.058, 22.211], [6.35, 10.056, 22.209], [7.086, 7.891, 14.922], [4.597, 3.393, 21.733], [4.538, 6.989, 17.78], [6.349, 8.684, 23.679], [9.847, 8.683, 23.691], [8.108, 8.645, 21.728], [3.016, 0.946, 16.368], [2.845, 6.245, 23.74], [6.384, 9.77, 20.071], [4.597, 0.669, 21.924], [9.844, 4.803, 22.215], [8.097, 5.921, 21.92], [6.348, 0.992, 23.738], [4.733, 1.755, 17.963], [8.167, 8.48, 19.594], [4.596, 7.391, 23.311], [2.811, 5.625, 18.15], [1.089, 8.645, 21.728], [8.099, 3.395, 21.731], [9.835, 7.219, 19.701], [6.325, 4.545, 20.083], [9.892, 9.755, 20.026], [1.096, 0.672, 21.922], [2.844, 4.804, 22.218], [4.596, 5.918, 21.925], [1.094, 3.085, 19.665], [4.682, 4.472, 18.133], [6.348, 3.433, 23.686], [4.573, 9.669, 18.086], [8.099, 0.672, 21.919], [2.82, 9.75, 20.056], [2.828, 7.234, 19.703], [1.096, 3.394, 21.735], [2.843, 8.684, 23.679], [6.347, 6.243, 23.738], [8.099, 2.139, 23.313], [6.347, 4.805, 22.215], [6.26, 5.761, 18.278], [4.598, 8.644, 21.728], [6.329, 1.988, 19.948], [1.184, 9.674, 17.944], [6.403, 0.541, 18.456], [8.147, 9.853, 18.109], [9.783, 2.017, 19.709], [9.856, 4.537, 20.095], [8.098, 7.391, 23.311], [1.174, 1.72, 18.119], [9.842, 3.431, 23.689], [9.791, 0.716, 18.086], [2.854, 0.534, 18.402], [1.093, 7.392, 23.312], [2.81, 4.5, 19.975], [9.844, 6.239, 23.74], [9.847, 10.053, 22.213], [9.847, 0.988, 23.74], [1.094, 5.92, 21.924], [4.543, 8.304, 19.569], [9.8, 1.331, 16.193], [6.226, 0.311, 16.358], [9.906, 5.685, 18.33], [2.847, 3.434, 23.69], [1.096, 2.138, 23.317], [3.028, 0.249, 12.414], [7.783, 3.525, 16.231], [1.485, 8.374, 15.92], [5.203, 8.54, 15.924], [9.536, 10.258, 14.629], [9.371, 5.382, 16.084], [4.647, 10.359, 14.391], [4.519, 5.062, 15.221], [7.916, 1.918, 17.986], [6.578, 5.573, 16.243], [8.363, 7.027, 15.912], [8.138, 7.162, 17.808], [4.764, 1.297, 15.769], [8.08, 4.566, 18.23], [2.716, 4.845, 16.338], [3.459, 7.355, 14.731], [9.76, 8.23, 15.61], [1.396, 2.851, 16.061], [0.927, 4.348, 18.107]]}, "structure_after_r2SCAN": {"cell_angstrom": [10.5, 10.5, 29.0], "elements": "O Si Si O O Si Si O O Si O O Si O O O O O Si O O O O O O O O O Si O O Si O O O Si Si O O O Si O O O Si O O Si O O Si Si Si O Si O O O O Si O O Si Si Si O Si Si O O O O Hf Hf O Hf Hf O O O Hf Hf O O O O O O O O O O Hf O O O Hf Hf Hf O O O O O O Hf O Hf O O O O O O O O O Hf Hf Hf O O O Hf O O O Hf O O Hf Hf Hf O O Hf O O Hf O O Hf O Hf O Ca Ca Ca Ca O O Ca O O Nb O Nb O O O O Ca O", "tags": "1000101111101001001100001010101011101111000010000101110001101010001001101211121122121222121222211212211122211212112222212111111212112122221111221111111111111111111", "positions_angstrom": [[10.169, 0.083, 9.993], [2.773, 7.508, 6.141], [5.548, 6.995, 6.945], [3.584, 1.217, 7.886], [0.501, 0.943, 12.368], [3.217, 6.475, 8.651], [10.44, 5.03, 10.654], [2.323, 2.046, 13.928], [4.661, 9.792, 9.438], [4.461, 9.896, 12.679], [8.274, 2.529, 9.223], [2.497, 7.604, 7.74], [1.876, 0.648, 13.339], [8.548, 8.969, 5.983], [0.393, 4.509, 6.72], [10.241, 8.927, 12.13], [6.854, 7.806, 7.457], [10.115, 5.268, 9.083], [4.61, 0.744, 9.015], [4.41, 8.287, 12.38], [9.142, 8.653, 8.553], [6.147, 5.694, 6.184], [2.276, 0.732, 5.754], [8.913, 0.657, 7.52], [1.462, 4.525, 11.006], [10.33, 0.14, 5.376], [5.584, 2.68, 15.047], [8.212, 4.478, 7.427], [10.028, 10.445, 11.607], [4.796, 1.503, 5.604], [9.281, 4.012, 11.18], [2.027, 4.667, 6.673], [2.942, 6.544, 10.219], [8.497, 0.074, 12.195], [5.192, 2.038, 9.796], [0.05, 9.358, 8.974], [5.351, 3.661, 9.618], [1.351, 9.959, 14.303], [5.798, 0.045, 11.995], [1.872, 7.558, 12.471], [6.69, 4.342, 6.884], [7.545, 0.778, 5.26], [4.416, 7.71, 5.989], [2.776, 3.269, 6.264], [7.161, 0.605, 11.428], [5.593, 3.934, 8.026], [2.401, 5.958, 5.706], [9.656, 5.201, 7.535], [9.346, 6.672, 6.924], [7.359, 2.206, 11.669], [8.824, 0.057, 5.988], [2.969, 5.159, 11.086], [0.656, 7.793, 11.452], [0.901, 8.33, 9.921], [1.202, 10.078, 6.081], [2.55, 5.073, 8.162], [4.798, 6.534, 8.305], [10.266, 6.443, 11.398], [4.035, 4.209, 10.34], [6.364, 1.635, 6.017], [6.676, 4.264, 10.35], [6.475, 1.238, 7.599], [7.948, 3.292, 10.631], [3.366, 1.736, 6.37], [7.773, 1.135, 8.582], [0.888, 9.844, 7.672], [3.364, 7.228, 13.038], [8.456, 7.984, 7.249], [6.737, 3.186, 5.772], [3.572, 5.637, 12.528], [7.356, 0.224, 9.841], [1.851, 8.677, 5.488], [4.782, 2.87, 19.418], [4.748, 1.849, 23.094], [1.241, 6.678, 17.646], [8.196, 2.884, 19.47], [1.238, 8.102, 19.321], [2.997, 0.701, 23.518], [3.088, 1.707, 19.618], [6.524, 7.011, 19.433], [2.994, 9.766, 21.991], [6.5, 9.765, 21.989], [7.156, 7.582, 14.722], [4.747, 3.102, 21.513], [4.719, 6.731, 17.561], [6.5, 8.392, 23.459], [9.998, 8.391, 23.471], [8.258, 8.354, 21.508], [3.123, 0.775, 16.18], [2.995, 5.953, 23.52], [6.523, 9.484, 19.84], [4.748, 0.377, 21.704], [9.995, 4.511, 21.995], [8.247, 5.63, 21.7], [6.498, 0.7, 23.518], [4.913, 1.511, 17.728], [8.312, 8.198, 19.375], [4.747, 7.1, 23.091], [2.964, 5.372, 17.942], [1.239, 8.354, 21.508], [8.25, 3.104, 21.511], [9.973, 6.947, 19.484], [6.476, 4.268, 19.856], [10.046, 9.486, 19.795], [1.246, 0.381, 21.702], [2.994, 4.513, 21.998], [4.746, 5.627, 21.705], [1.242, 2.83, 19.456], [4.828, 4.21, 17.91], [6.499, 3.142, 23.466], [4.711, 9.427, 17.859], [8.249, 0.38, 21.699], [2.964, 9.473, 19.831], [2.987, 6.965, 19.472], [1.246, 3.102, 21.515], [2.993, 8.393, 23.459], [6.497, 5.952, 23.518], [8.249, 1.847, 23.093], [6.497, 4.514, 21.995], [6.422, 5.478, 18.07], [4.748, 8.352, 21.508], [6.467, 1.706, 19.742], [1.321, 9.418, 17.73], [6.561, 0.269, 18.242], [8.299, 9.576, 17.888], [9.927, 1.749, 19.532], [10.016, 4.266, 19.866], [8.249, 7.1, 23.091], [1.295, 1.46, 17.931], [9.993, 3.139, 23.469], [9.93, 0.467, 17.927], [2.973, 0.27, 18.19], [1.244, 7.1, 23.092], [2.961, 4.228, 19.758], [9.994, 5.948, 23.52], [9.997, 9.762, 21.993], [9.997, 0.696, 23.52], [1.245, 5.628, 21.704], [4.7, 8.041, 19.347], [9.888, 1.135, 16.026], [6.4, 0.078, 16.128], [10.056, 5.423, 18.107], [2.997, 3.142, 23.47], [1.246, 1.847, 23.097], [3.053, 0.081, 12.272], [8.032, 3.198, 16.019], [1.554, 8.145, 15.746], [5.319, 8.337, 15.763], [9.558, 10.001, 14.559], [9.529, 5.093, 15.867], [4.686, 10.129, 14.267], [4.701, 4.823, 15.053], [8.067, 1.642, 17.809], [6.773, 5.26, 16.031], [8.447, 6.702, 15.686], [8.281, 6.888, 17.584], [4.899, 1.096, 15.642], [8.24, 4.286, 18.016], [2.872, 4.637, 16.118], [3.521, 7.24, 14.627], [9.836, 7.928, 15.384], [1.523, 2.669, 15.898], [1.09, 4.095, 17.888]]}, "run_times": ["melt and quench of 2 cells with the learned potential PET-MAD, 64 runs (163 atoms): 3,437 to 7,328 s each on 4 vCPUs (AMD EPYC).", "r²SCAN relaxation, 128 runs (163 atoms): 124 to 927 s each on 16 vCPUs (AMD EPYC, Intel Xeon).", "HSE06 single point, 4 runs (163 atoms): 582 to 1,084 s each on 16 vCPUs (AMD EPYC, Intel Xeon)."]}